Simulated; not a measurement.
{"reaction": "[Zr(NHMe)4]2 → 2 Zr(NHMe)4", "what": "Splitting the dimer of tetrakis(methylamido)zirconium, in the gas", "ligands": {"NHMe": "methylamido"}, "about": "Each species is calculated as one uncharged molecule in vacuum, in its lowest form found, whatever its form in a real solid, liquid or vapour. Molecules are chosen to fill series, and some have never been made.", "series": ["Splitting the dimer of M(NHMe)4, in the gas", "Splitting the dimer of ZrZ4, in the gas"], "method": {"program": "The DFT code, in Gaussian basis sets, with all electrons and scalar relativity (X2C).", "structures": "Shapes, conformers and spins were searched with the learned potential OrbMol-v2. The lowest few of each spin were then relaxed in PBE0-D3(BJ), which also gave the harmonic vibrations. That used x2c-TZVPPall on C and H, and the energies' basis on other atoms.", "energies": "Single points on those structures, each with a search for lower electronic states, in x2c-TZVPPall (quadruple zeta from K on) with added diffuse functions, and with no counterpoise correction. Open shells are unrestricted, and so is a singlet where that lowers it. Each species has the spin that is lowest in ωB97M-V, which is the main method. ωB97M(2) is a double hybrid.", "thermal_terms": "An ideal gas at 1 bar, of rigid rotors with PBE0-D3(BJ)'s unscaled harmonic vibrations. The entropy of modes under about 100 cm⁻¹ is damped by Grimme's formula. Only one conformer counts, so entropies and free energies of floppy molecules are rough. All the methods share these terms, and the spin–orbit shift.", "charges_and_bond_orders": "Intrinsic charges and spin populations come from the DFT code's own form of intrinsic atomic orbitals, and bond orders are Wiberg–Mayer indices in similar orbitals.", "spin_orbit_coupling": "Its shift is that of self-consistent two-component PBE0, in a triple-zeta basis with spin–orbit core potentials on heavy atoms. A light degenerate radical has its first-order lowering instead, and a free F, Cl or Br atom has its hydride's shift plus that lowering (an atom's from the DFT code's built-in PBE atom)."}, "check_against_measurements": "This reaction counts as unchecked, as the check had too few cases like it. On 20 measured enthalpies of splitting dimers (halides of Li, Na, K, Al, Ga, In, Sn and Fe, and Al2Me6), ωB97M-V is off by a mean of 5 kJ/mol (3.1%), and passes the marks that were set beforehand.", "check_of_the_search": "Of 139 random reactions that were searched again, with 2.5 times the effort and other random starts, 0 of 263 species and 2 of 32 saddles came out over 4 kJ/mol lower. The largest fall in a barrier was 41 kJ/mol (13%). The reaction enthalpies moved by a mean of 0.1 kJ/mol (0.04%). That leaves out 1 whose repeat hadn't ended.", "products_less_reactants": {"enthalpy_at_298_K_kJ_per_mol": {"ωB97M-V": 168.6, "PBE0-D3(BJ)": 150.0, "r²SCAN-D4": 146.4, "ωB97M(2)": 174.0}, "agreement": "The 4 values agree on its sign. They span 28 kJ/mol, or 16% of ωB97M-V's.", "its_parts_kJ_per_mol": {"ωB97M-V electronic energy": 177.4, "spin–orbit shift": -0.1, "PBE0-D3(BJ) zero-point energy": -13.9, "heating to 298 K": 5.2}, "PBE0-D3(BJ)_entropy_at_298_K_J_per_mol_K": 265, "ωB97M-V_Gibbs_energy_at_1_bar_kJ_per_mol": {"298 K": 90, "500 K": 39, "700 K": -10}, "D3(BJ)_dispersion's_part_of_PBE0's_value_kJ_per_mol": 54.5}, "ceilings_on_the_rate": {"method": "A rough ceiling, as no path was searched: the equilibrium constant, times the rate at which the two products would rejoin if every collision of hard spheres 5 Å across did so, and at most kT/h. A barrier to rejoining, a change of spin or the need to line up makes the real rate lower, perhaps by powers of ten. It's the forward rate alone, in the high-pressure limit, so a small molecule at a reactor's pressure can be far slower, and a surface far faster. The rates aren't checked against measurements, and an error of 10 kJ/mol changes one 8-fold at 300 °C. The methods share their entropies, whose error can be tenfold too, and isn't in the spread.", "200 °C": {"log10_of_the_rate_per_s": {"ωB97M-V": 4.2, "PBE0-D3(BJ)": 6.3, "r²SCAN-D4": 6.7, "ωB97M(2)": 3.6}, "spread_across_methods_in_powers_of_ten": 3.0, "in_ωB97M-V": {"set_by": "the products' parting", "ΔH_kJ_per_mol": 167, "log10_of_the_prefactor_of_exp(−ΔH/RT)_per_s": 22.7}}, "300 °C": {"log10_of_the_rate_per_s": {"ωB97M-V": 7.3, "PBE0-D3(BJ)": 9.0, "r²SCAN-D4": 9.3, "ωB97M(2)": 6.8}, "spread_across_methods_in_powers_of_ten": 2.5, "in_ωB97M-V": {"set_by": "the products' parting", "ΔH_kJ_per_mol": 166, "log10_of_the_prefactor_of_exp(−ΔH/RT)_per_s": 22.4}}, "400 °C": {"log10_of_the_rate_per_s": {"ωB97M-V": 9.5, "PBE0-D3(BJ)": 10.9, "r²SCAN-D4": 11.2, "ωB97M(2)": 9.0}, "spread_across_methods_in_powers_of_ten": 2.1, "in_ωB97M-V": {"set_by": "the products' parting", "ΔH_kJ_per_mol": 165, "log10_of_the_prefactor_of_exp(−ΔH/RT)_per_s": 22.2}}}, "species": [{"species": "[Zr(NHMe)4]2", "name": "tetrakis(methylamido)zirconium dimer", "formula": "C8H32N8Zr2", "spin": "singlet", "starts_relaxed": {"by the learned potential": 100, "by DFT, until clearly higher": 4}, "in_PBE0-D3(BJ)": {"bonds_to_the_centre": [{"ligand": "NHMe", "count": 2, "distances_Å": {"Zr–N": 2.075}, "bond_order": 0.95, "relaxed_force_constant_N_per_m": 248, "ligand's_intrinsic_charge_e": -0.37}, {"ligand": "NHMe", "count": 1, "binds": "bridging", "distances_Å": {"Zr–N": [2.126, 2.6]}, "sum_of_those_bonds'_orders": 1.0, "ligand's_intrinsic_charge_e": -0.34}, {"ligand": "NHMe", "count": 3, "distances_Å": {"Zr–N": 2.063}, "bond_order": 0.98, "relaxed_force_constant_N_per_m": 260, "ligand's_intrinsic_charge_e": -0.35}, {"ligand": "NHMe", "count": 1, "binds": "bridging", "distances_Å": {"Zr–N": [2.289, 2.332]}, "sum_of_those_bonds'_orders": 0.89, "ligand's_intrinsic_charge_e": -0.39}, {"ligand": "NHMe", "count": 1, "binds": "bridging", "distances_Å": {"Zr–N": [2.185, 2.414]}, "sum_of_those_bonds'_orders": 0.98, "ligand's_intrinsic_charge_e": -0.34}], "angles_degrees": {"N–Zr–N": [67, 68, 79, 83, 89, 90, 95, 99, 102, 103, 105, 147, 157, 166]}, "distance_between_the_centres_Å": 3.228, "bond_order_between_the_centres": 0.04, "centre's_charge_e": {"intrinsic": 1.42, "Bader": 2.47}, "dipole_moment_D": 2.0, "highest_filled_level_eV": -5.86, "orbital_gap_eV": 5.33, "zero_point_energy_kJ_per_mol": 1130.9, "entropy_at_298_K_J_per_mol_K": 814, "strongest_harmonic_infrared_bands_[cm⁻¹,km/mol]": [[550, 303], [692, 258], [2972, 313], [2990, 260], [3007, 329]], "atoms_Å": "Zr 0.000 0.000 0.000; C 2.533 -0.876 1.842; N 1.156 -0.970 1.424; H 2.636 -0.653 2.912; H 3.110 -1.792 1.651; H 3.034 -0.065 1.308; H 0.676 -1.691 1.949; C -0.366 -3.023 -1.877; N 0.530 -1.888 -1.708; H 0.096 -3.839 -2.445; H -0.689 -3.438 -0.916; H -1.258 -2.712 -2.424; H 1.317 -2.177 -1.138; C -3.039 -0.521 0.769; N -1.822 -0.969 0.127; H -3.840 -0.293 0.052; H -3.438 -1.259 1.477; H -2.843 0.393 1.334; H -1.999 -1.815 -0.397; C -0.775 3.120 0.665; N -0.272 1.803 0.963; H -1.196 3.149 -0.342; H -1.577 3.434 1.346; H 0.004 3.895 0.708; H 0.097 1.780 1.907; Zr 0.801 -0.315 -3.111; C 2.558 1.700 -1.131; N 1.930 0.392 -1.249; H 2.937 1.899 -0.121; H 3.390 1.837 -1.834; H 1.836 2.492 -1.343; H 2.620 -0.309 -0.997; C -0.260 -1.807 -5.287; N -0.665 -0.653 -4.511; H 0.723 -2.174 -4.937; H -0.943 -2.660 -5.189; H -0.123 -1.595 -6.354; H -1.564 -0.296 -4.792; C -1.906 1.313 -2.414; N -0.500 1.109 -2.085; H -2.391 0.346 -2.544; H -2.446 1.831 -1.614; H -2.042 1.890 -3.336; H -0.064 2.013 -1.930; C 2.795 0.112 -5.607; N 2.525 0.044 -4.187; H 3.156 1.100 -5.918; H 3.538 -0.625 -5.936; H 1.880 -0.080 -6.172; H 3.357 0.264 -3.655"}}, {"species": "Zr(NHMe)4", "name": "tetrakis(methylamido)zirconium", "formula": "C4H16N4Zr", "spin": "singlet", "starts_relaxed": {"by the learned potential": 32, "by DFT, until clearly higher": 3}, "in_PBE0-D3(BJ)": {"bonds_to_the_centre": [{"ligand": "NHMe", "count": 3, "distances_Å": {"Zr–N": 2.043}, "bond_order": 1.01, "relaxed_force_constant_N_per_m": 282, "ligand's_intrinsic_charge_e": -0.35}, {"ligand": "NHMe", "count": 1, "distances_Å": {"Zr–N": 2.054}, "bond_order": 0.95, "relaxed_force_constant_N_per_m": 272, "ligand's_intrinsic_charge_e": -0.38}], "angles_degrees": {"N–Zr–N": [107, 108, 109, 110, 111, 112]}, "centre's_charge_e": {"intrinsic": 1.44, "Bader": 2.43}, "dipole_moment_D": 0.42, "highest_filled_level_eV": -6.05, "orbital_gap_eV": 5.74, "zero_point_energy_kJ_per_mol": 558.5, "entropy_at_298_K_J_per_mol_K": 539, "strongest_harmonic_infrared_bands_[cm⁻¹,km/mol]": [[570, 194], [585, 165], [1107, 173], [2989, 438], [3035, 157]], "atoms_Å": "Zr 0.000 0.000 0.000; C -2.097 -0.379 2.173; N -0.676 -0.301 1.904; H -2.445 0.403 2.859; H -2.663 -0.249 1.243; H -2.400 -1.348 2.589; H -0.124 -0.406 2.743; C -0.853 2.271 -2.036; N -0.679 1.815 -0.674; H -0.283 3.183 -2.251; H -0.502 1.507 -2.736; H -1.903 2.468 -2.289; H -1.006 2.508 -0.014; C 2.966 -1.039 -0.093; N 2.046 0.076 -0.009; H 2.410 -1.980 -0.100; H 3.655 -1.081 0.759; H 3.573 -1.021 -1.007; H 2.537 0.960 -0.052; C -0.161 -1.678 -2.611; N -0.567 -1.546 -1.228; H 0.541 -0.879 -2.874; H -1.000 -1.605 -3.315; H 0.360 -2.622 -2.810; H -1.168 -2.309 -0.947"}}], "notes_on_the_results": {"remarks": ["The dimer is bridged by 3 NHMe."]}, "run_times": ["search over shapes, conformers and spins, with the learned potential OrbMol-v2, 2 runs (25 to 50 atoms): 332 to 3,013 s each on 4 vCPUs (AMD EPYC).", "PBE0-D3(BJ) relaxations and vibrations, in the DFT code (50 atoms): 2,860 s on 32 vCPUs (AMD EPYC).", "single points in four functionals, with PBE0's charges and bond orders, in the DFT code (50 atoms): 332 s on 32 vCPUs (Intel Xeon).", "PBE0-D3(BJ) relaxations and vibrations, in the DFT code (25 atoms): 720 s on 8 vCPUs (AMD EPYC).", "single points in four functionals, with PBE0's charges and bond orders, in the DFT code (25 atoms): 229 s on 8 vCPUs (AMD EPYC).", "PBE0 single points without and with spin–orbit coupling, in the DFT code (50 atoms): 75 s on 16 vCPUs (AMD EPYC).", "PBE0 single points without and with spin–orbit coupling, in the DFT code (25 atoms): 23 s on 8 vCPUs (AMD EPYC)."]}